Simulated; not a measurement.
{"formula": "Li2IrO3", "space_group": "C2/m", "property": "dielectric response", "method": {"name": "PBEsol+U (U = 2.5 eV on Ir) perturbation theory, at 0 K, in its magnetic order and averaged over that order's domains", "program": "dft", "known_error": "In our tests of PBEsol on magnetic insulators, nearly all with a U, the electronic permittivity was typically 17% above the measured one (17 crystals, whose mean errors ran from 5 to 40%), and the static one typically 15% off, mostly too high, and at worst by about 43% (19, many measured at room temperature), but no tested crystal had a moment on a 4d or 5d metal."}, "notes": ["The remaining notes are on the crystal's structure and ground state.", "With spin–orbit coupling a gap in r²SCAN is usually too narrow, so it needn't be nearer the real one than the gap without.", "r²SCAN can choose the wrong magnetic order, or give one to a crystal that really has none."], "caution": "Some of these results are doubtful; see the notes after them.", "values": {"static_permittivity": null, "electronic_permittivity": null, "ionic_permittivity": null, "refractive_index": null, "principal_refractive_indices": null, "birefringence": null, "reflectance_below_the_gap": null, "electronic_polarisability_Å3_per_formula_unit": null, "static_permittivity_tensor": null, "electronic_permittivity_tensor": null, "born_charges_e": null, "infrared_active_frequencies_cm-1": null, "permittivity_that_each_adds": null, "other_optical_frequencies_cm-1": null, "highest_polar_longitudinal_frequency_cm-1": null}, "structure": {"cell": {"a": 5.051, "b": 8.872, "c": 5.097, "beta": 108.97}, "sites": [["Li", "2a", 0, 0, 0], ["Li", "2d", 0, 0.5, 0.5], ["Li", "4g", 0, 0.3426, 0], ["Ir", "4h", 0, 0.17, 0.5], ["O", "4i", 0.2334, 0, 0.7318], ["O", "8j", 0.25, 0.1702, 0.2613]], "relaxed_in": "r²SCAN", "starting_structure": "a calculated one from the Open Quantum Materials Database"}, "ground_state": {"method": "r²SCAN", "program": "dft", "energy_above_hull_meV_per_atom": 17, "magnetic_order": "antiferromagnetic", "kind_of_order_is_decided_in_this_method": false}, "notes_on_the_results": {"notes": ["In r²SCAN the gap is under 0.3 eV, so the crystal was relaxed again in PBEsol+U, with a U of 2.5 eV on Ir. These results are for that crystal, and the structure that is given is the one from which it began. The new cell is 0.4% smaller, and its gap on the k-mesh is 0.15 eV.", "The numbers that follow are only as calculated, and are too unsure to count as results. In PBEsol+U the least direct gap is only 0.16 eV, under our limit of 0.3 eV, below which the response to a field may not be converged.", "The k-mesh may be coarse for the vibrations. It wasn't refined further, since a small error in their forces would change the static permittivity by under 4%.", "Electronic permittivity ε∞, with the ions held: 22.23 along b, and from 8.44 to 68.91 in the plane of a and c, with a mean of 33.19. Well below the gap and above the vibrations, the mean gives a refractive index of 5.761, and the birefringence is 5.397. The least direct gap is only 0.16 eV in PBEsol+U, whose gaps are usually too narrow, so the electronic permittivity and the figures that grow with it may be too large. In our tests r²SCAN's ε∞ was 7% above measurement in GaAs, but 29% in Cu₂O, whose band edge has d states.", "Born charges in e, as means over directions: Li1 +1.36 (principal values +0.96, +1.36 and +1.75), Li2 +0.78 (principal values +0.27, +1.02 and +1.04), Li3 +1.34 (principal values +1.11, +1.15 and +1.76), Ir +3.45 (principal values +1.69, +3.59 and +5.05), O1 −2.76 (principal values −5.42, −2.03 and −0.84), O2 −1.54 (principal values −2.78, −1.74 and −0.12).", "Static permittivity, with the ions free and the cell held: 39.6 along b, and from 17.8 to 79.7 in the plane of a and c, with a mean of 45.7. Of the 12.5 that the ions add to the mean permittivity, 2.34 comes from the vibration at 199 cm⁻¹ (kinetic energy 94% Li), 2.00 from that at 416 cm⁻¹ (66% O and 34% Li) and 1.52 from that at 207 cm⁻¹ (94% Li). The polar vibrations' mean frequency, weighted by what each adds and taken over inverse squares, is 284 cm⁻¹.", "Optical vibrations at Γ, without the longitudinal shift, run from 167 to 615 cm⁻¹, and number 33. The lowest optical vibration's kinetic energy is 91% Ir, and the highest one's 100% O. With the field that a long polar wave brings, the polar vibrations reach 575 cm⁻¹ at most, so the highest frequency is still the 615 of one that isn't polar.", "Spin–orbit coupling closes the gap in r²SCAN, so these values, which leave it out, may be far off.", "The remaining notes are on the crystal's structure and ground state.", "The crystal lies 17 meV per atom above another structure of this formula, one built by analogy with a form of Li₂RhO₃, in space group C2/m too, with much the same sites.", "Another structure of this formula, one from the Materials Project in space group P-1, lies 8 meV per atom below the crystal.", "In the search of magnetic orders, one start lost its moments as it relaxed, and ended about 19 meV per atom below the ground state that is given, in another structure. So the crystal has a lower form.", "In its magnetic order, a distortion strains the crystal by up to 2.2% and shifts atoms by up to 0.06 Å, which is averaged out in the structure that is given.", "Without a U, the gap in r²SCAN of a compound with moments on an open d shell can be several times too narrow.", "The moments vanish in a run with spin–orbit coupling, so the magnetic order that is given may exist only without it."]}, "run_times": {"this_property": ["PBEsol+U single point, 12 runs (24 atoms, spin-polarised): from 10 s (30 k-points, light settings) to 62 s (48 k-points) on 4 vCPUs (Intel Xeon), summing to 6.4 min.", "PBEsol+U single point, 2 runs (24 atoms, spin-polarised): 17 s (210 k-points) and 30 s (240 k-points) on 16 vCPUs.", "PBEsol+U search for the lowest filling of the orbitals, 2 runs (24 atoms, 18 k-points, spin-polarised, light settings): 10 to 39 s each on 4 vCPUs (Intel Xeon).", "PBEsol+U relaxation (24 atoms, 96 k-points, spin-polarised, 7 steps): 20 s on 16 vCPUs (AMD EPYC).", "PBEsol+U single point with band energies, 3 runs (24 atoms, 210 k-points, spin-polarised): from 25 s (bands at 30 k-points) to 70 s (bands at 106 k-points) on 16 vCPUs, summing to 2.3 min.", "PBEsol+U DFPT Γ-point phonons, permittivity and Born charges with their ground state (24 atoms, 210 k-points, 1,344-point k-mesh for the field's response in a reduced basis, spin-polarised): 32 min on 32 vCPUs (AMD EPYC).", "Together these used 18 vCPU-hours."]}}